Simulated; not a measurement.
{"formula": "Ca2Pt2Cu", "space_group": "C2/c", "property": "Bader charges", "method": {"name": "r²SCAN, with Bader's analysis of the density", "program": "our DFT code", "known_error": "In our tests on over 100 crystals, our DFT code's and VASP's mean charges of an element differed by 0.01 e in the median, and by about 0.3 e at most, in perchlorates, where our DFT code's match a calculation with all the electrons."}, "notes": ["A Bader charge is not an oxidation state: in a salt it's usually smaller, and in an alloy it also counts how the atoms share the space.", "Our own script averages the atoms' charges, and gives any maximum of the density on a bond between two like atoms of a non-metal or metalloid to those atoms.", "Electrons between the atoms, as in an electride, count as an atom's unless the density has a maximum there.", "The values leave out spin–orbit coupling."], "caution": "The crystal's structure or ground state is in some doubt; see the notes after the results.", "values": {"mean_charges_e": {"Ca": 1.38, "Pt": -1.28, "Cu": -0.19}, "mean_basin_volumes_Å3": {"Ca": 13.7, "Pt": 27.8, "Cu": 18.7}}, "structure": {"cell": {"a": 9.64, "b": 5.5, "c": 7.905, "beta": 103.76}, "sites": [["Ca", "8f", 0.1512, 0.1359, 0.1528], ["Pt", "8f", 0.1284, 0.3676, 0.5045], ["Cu", "4e", 0, 0.6357, 0.25]], "relaxed_in": "r²SCAN", "starting_structure": "a calculated one from the Alexandria database"}, "ground_state": {"method": "r²SCAN", "program": "our DFT code", "energy_above_hull_meV_per_atom": 27, "magnetic_order": "none"}, "notes_on_the_results": {"notes": ["The remaining notes are on the crystal's structure and ground state.", "The crystal lies 27 meV per atom above another structure of this formula, one from Alexandria in space group Immm."]}, "run_times": {"this_property": ["Our DFT code, r²SCAN single point with Bader charges (10 atoms, 450 k-points): 32 s on 16 vCPUs (Intel Xeon)."]}}